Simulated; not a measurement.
{"formula": "ZnGa2O4", "space_group": "Fd-3m", "property": "the gap in a hybrid made for molecules, with unscreened exchange at long range", "method": {"name": "a long-range corrected hybrid, starting from the crystal as relaxed in r²SCAN", "program": "dft", "settings": {"hybrid": "LC-wPBE"}, "run_in": "LC-ωPBE", "as_run": ["The DFT code calculated the crystal as relaxed in r²SCAN, with no atom moved, in LC-ωPBE, which has no exact exchange at short range and 100% at long range, on PBE."], "in_general": "CAM-B3LYP (Yanai et al., 2004) and LC-ωPBE (Vydrov and Scuseria, 2006) lack a crystal's screening. Spin–orbit coupling and zero-point motion are left out. Allowing for those, in our tests CAM-B3LYP's gaps were 1 to 3 eV too wide in semiconductors and main-group oxides, and LC-ωPBE's 4 to 5, reaching 5 and 7 with partly filled d shells. CAM-B3LYP was within about 1 eV in alkali halides and alkaline-earth fluorides. The DFT code gives the levels and the moments. Our own scripts find the band edges, taking levels between the k-mesh's points from a like hybrid of shorter range."}, "notes": ["The DFT code calculated the crystal as relaxed in r²SCAN, with no atom moved, in LC-ωPBE, which has no exact exchange at short range and 100% at long range, on PBE."], "structure": {"origin_choice": 2, "cell": {"a": 8.328}, "sites": [["Zn", "8a", 0.125, 0.125, 0.125], ["Ga", "16d", 0.5, 0.5, 0.5], ["O", "32e", 0.2616, 0.2616, 0.2616]], "relaxed_in": "r²SCAN", "starting_structure": "a calculated one from the Materials Project"}, "values": {"band_gap_by_LC-ωPBE_in_eV": 9.85}, "notes_on_the_results": {"notes": ["Band gap (LC-ωPBE): 9.85 eV, indirect, from a point near k = (0.56, 0.56, 0) to Γ. The least direct gap is 10.09 eV, at Γ. r²SCAN's own gap is 3.24 eV, and its least direct gap is 3.42 eV. Here k is in the reciprocal axes of the conventional cell."]}, "run_times": {"this_calculation": ["LC-ωPBE single point (14 atoms, 4×4×4 k-mesh): 37 s on 16 vCPUs (AMD EPYC).", "The DFT code, double-range-separated hybrid single point with band energies (14 atoms, 4×4×4 k-mesh, bands at 1 k-point): 17 s on 16 vCPUs (Intel Xeon).", "Together these used 14 vCPU-minutes."]}}